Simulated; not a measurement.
{"material": "amorphous SiO₂/largely crystalline HfO₂ with an oxide layer of 75% W and 25% Nb", "family": "dipole layers between amorphous silica and largely crystalline hafnia", "design": {"dopant": "W", "codopant": "Nb", "share": 25}, "added_cations_1e14_per_cm2": {"Nb": 1.81, "W": 5.44}, "method": "Learned potentials made this structure. NEP89 quenched the two films, and PET-MAD relaxed them, and then, with every mass set to 25 u, melted the middle of the stack at 5000 K, held it at 3200 K for 4.5 ps, cooled it to 1400 K in 9 ps and then to 100 K, and relaxed it. r²SCAN at 500 eV (PAW, Γ point, dipole correction) then relaxed it for up to 12 steps, towards 0.12 eV/Å. Atoms tagged 0 stayed where the potentials put them, and those tagged 2 moved as one body. The undoped stacks' and crystalline oxides' values were calculated beforehand in the DFT code, with the same PAW files. A threshold shift is the vacuum step of a blank, which is the same stack with a layer of HfO₂, less this stack's.", "check_against_measurements": "This method missed its check: for six elements, differences between mean shifts were 0.32 V off, where 0.25 was allowed and predicting no change gives 0.44. That supports a large change's direction, and not its size. The other quantities are unchecked. No measured shift was compared for Nb. No measured shift was compared for W.", "limits": "There is no silicon channel, gate metal or fixed charge, and the layer was put at the interface by hand. The potentials have no explicit long-range electrostatics. PET-MAD's energies favour large dipoles more than r²SCAN's do, so it probably exaggerates differences between layers. The slab's free faces can set its gap. The melt's height is fixed by an assumed volume for each oxide, which the added thickness mostly repeats.", "note": "This is one small glass. Its step scatters from glass to glass by 0.6 to 1.2 V, depending on the layer, so only the mean of many is a prediction. A state's shares are as the DFT code divides it among the atoms, and another division would give other shares.", "zero_of_the_shifts": "The blank only adds HfO₂ to HfO₂, which should shift nothing, yet its vacuum step lies 0.26 ± 0.05 V from that of the stack with no layer, for an unknown cause. So the zero of these shifts is unsure by about that much, and those from the blank were mostly more negative than the measured ones. This layer's mean shift is negative from the blank and positive from the stack with no layer, so the calculation doesn't show which way it moves a threshold.", "threshold_shift_of_all_cells_V": {"mean": -0.154, "standard_error": 0.077, "cells": 127, "mean_from_the_stack_with_no_layer": 0.11}, "r2SCAN": {"vacuum_step_hafnia_less_silica_eV": -2.285, "slab_gap_eV": 2.473, "highest_filled_state_shares": {"O": 0.95, "Si": 0.0, "Hf": 0.02, "W": 0.01, "Nb": 0.02}, "lowest_empty_state_shares": {"O": 0.36, "Si": 0.0, "Hf": 0.05, "W": 0.59, "Nb": 0.0}, "threshold_shift_V": 1.182, "largest_force_left_eV_per_angstrom": 0.082, "dopants": {"Nb": {"effective_coordination_number": 3.74, "oxygen_bond_angstrom": 1.863, "share_of_its_oxygens_on_Si": 0.12, "share_of_its_oxygens_on_Hf": 0.25}, "W": {"effective_coordination_number": 4.58, "oxygen_bond_angstrom": 1.836, "share_of_its_oxygens_on_Si": 0.04, "share_of_its_oxygens_on_Hf": 0.54}}, "Si_O_Si_bridges": 47, "oxygens_on_one_Si": 2, "O_O_bonds": 0}, "structure_from_the_learned_potentials": {"cell_angstrom": [10.5, 10.5, 30.0], "elements": "O Si O Si O O Si Si O Si O Si O O O O Si O O O O Si Si O O O Si O O O O O Si O O O O Si O O O O Si O O Si Si Si O O O Si O O Si O O O O O O Si Si O O O O O Si Si Si Si O O O O O Hf O Hf O Hf O O O O Hf O O O Hf O O O Hf Hf O O O O O Hf O O O Hf O O O O O Hf Hf Hf Hf Hf Hf O O Hf O O O O Hf Hf O Hf O O Hf O Hf O O O O Hf Hf Hf O O O O O W O O Nb O W Nb O W O O O O O O O O O O W O W O O O W O O O O", "tags": "1100011110000011101010000110011010101000100101000000110010011111111111001212111211112212122112111112212212221221121221222122121222221111221212111111111111111111111111111111111", "positions_angstrom": [[0.32, 0.145, 19.377], [6.864, 2.24, 10.921], [5.775, 4.204, 5.263], [0.482, 7.724, 5.907], [7.397, 4.171, 7.273], [2.874, 3.799, 9.705], [5.503, 10.368, 10.501], [4.307, 7.968, 11.473], [6.847, 3.517, 11.868], [7.151, 4.893, 5.826], [1.87, 5.605, 8.142], [2.647, 4.184, 8.152], [4.549, 8.046, 6.164], [10.038, 4.964, 7.138], [6.908, 2.606, 9.344], [7.047, 5.311, 10.105], [6.357, 6.618, 9.514], [0.224, 9.252, 5.362], [7.594, 7.673, 9.428], [6.677, 8.81, 7.277], [5.578, 1.318, 11.182], [1.114, 0.074, 5.815], [10.056, 5.0, 5.507], [2.691, 8.866, 8.068], [0.391, 0.531, 7.183], [1.163, 4.597, 11.564], [2.626, 3.856, 11.312], [0.072, 7.45, 7.482], [1.223, 1.496, 5.034], [10.273, 5.919, 9.688], [0.257, 1.644, 11.774], [8.544, 4.627, 5.002], [2.894, 9.523, 9.555], [0.797, 4.043, 5.026], [2.693, 2.302, 11.784], [3.434, 2.932, 5.318], [6.863, 10.126, 9.646], [5.918, 7.465, 6.796], [4.088, 4.281, 7.417], [10.306, 6.548, 5.024], [4.061, 7.133, 12.828], [8.363, 1.619, 7.368], [0.286, 5.98, 8.163], [9.636, 3.471, 10.269], [2.669, 10.062, 5.868], [7.361, 5.019, 11.675], [9.507, 0.617, 7.99], [7.537, 9.067, 8.623], [5.611, 6.534, 8.088], [2.092, 7.518, 5.855], [8.942, 9.605, 8.095], [4.738, 3.371, 6.22], [8.211, 1.446, 11.32], [9.963, 1.08, 9.425], [7.131, 2.637, 7.758], [1.788, 3.089, 7.28], [8.959, 5.3, 11.925], [5.706, 2.26, 6.991], [6.842, 6.506, 5.858], [6.331, 5.841, 12.619], [4.329, 10.26, 9.402], [9.615, 1.919, 10.72], [4.737, 5.653, 12.99], [5.164, 7.033, 10.49], [3.824, 4.632, 12.108], [2.947, 8.329, 10.668], [5.188, 9.314, 11.694], [1.94, 0.135, 10.295], [1.727, 0.996, 11.681], [10.177, 4.854, 10.914], [1.808, 2.898, 5.642], [3.081, 8.616, 6.502], [9.068, 2.893, 21.149], [2.03, 9.013, 24.994], [0.998, 1.264, 16.313], [5.53, 9.011, 24.99], [7.489, 5.429, 19.44], [0.256, 6.852, 20.904], [3.824, 8.255, 19.385], [3.781, 2.613, 24.556], [2.11, 2.725, 20.636], [3.844, 1.612, 20.862], [8.98, 1.835, 16.898], [3.772, 5.323, 19.433], [3.783, 4.083, 23.165], [7.282, 4.082, 23.174], [5.665, 4.312, 19.501], [2.039, 6.57, 24.938], [9.008, 7.982, 21.092], [0.28, 4.086, 23.177], [7.279, 2.609, 24.56], [1.07, 6.12, 16.988], [7.157, 0.25, 19.404], [9.029, 6.569, 24.945], [3.781, 6.829, 20.884], [0.264, 1.497, 20.81], [4.064, 7.169, 16.374], [7.559, 9.81, 15.05], [2.041, 5.477, 21.328], [2.034, 3.762, 24.986], [7.284, 1.357, 22.974], [5.556, 9.367, 19.714], [3.788, 6.611, 22.98], [0.272, 1.36, 22.979], [0.193, 5.216, 19.613], [5.533, 5.2, 23.462], [0.278, 9.331, 23.18], [7.283, 6.609, 22.983], [5.583, 5.477, 21.233], [3.778, 9.331, 23.173], [9.028, 3.76, 24.994], [8.634, 8.345, 15.956], [2.036, 4.34, 19.473], [3.781, 7.862, 24.566], [1.93, 9.322, 19.638], [0.28, 7.865, 24.573], [9.03, 5.201, 23.47], [2.078, 0.246, 21.281], [5.531, 1.317, 24.926], [7.28, 7.861, 24.57], [3.779, 1.356, 22.974], [5.478, 0.219, 21.327], [7.282, 9.329, 23.175], [5.531, 6.567, 24.939], [9.002, 9.403, 19.42], [0.278, 2.613, 24.564], [9.028, 0.297, 21.243], [5.531, 10.445, 23.457], [0.282, 6.612, 22.988], [9.028, 9.012, 24.998], [2.028, 10.448, 23.462], [5.527, 3.759, 24.986], [7.295, 6.914, 20.887], [1.69, 3.413, 17.765], [5.504, 2.781, 21.007], [9.0, 5.423, 21.308], [2.028, 1.321, 24.93], [9.028, 10.449, 23.463], [7.282, 1.592, 20.855], [2.033, 5.202, 23.464], [10.474, 9.046, 15.133], [9.026, 1.318, 24.937], [10.23, 2.669, 19.132], [7.177, 8.226, 19.316], [2.091, 9.064, 17.593], [9.974, 5.718, 16.5], [4.968, 9.817, 17.31], [5.625, 5.041, 17.538], [7.86, 1.117, 15.36], [6.314, 1.573, 16.809], [3.537, 8.814, 16.584], [0.78, 0.089, 14.718], [9.258, 4.309, 17.805], [0.089, 2.668, 17.079], [7.053, 2.047, 14.182], [6.745, 7.348, 15.926], [0.271, 8.159, 19.363], [4.443, 2.749, 18.726], [3.62, 1.586, 16.296], [2.918, 9.499, 15.104], [7.414, 3.046, 19.352], [9.592, 6.623, 15.009], [4.795, 5.256, 14.569], [1.744, 0.105, 13.036], [6.023, 5.708, 15.924], [2.023, 7.963, 21.153], [8.965, 4.18, 19.714], [9.716, 0.974, 14.419], [5.533, 7.998, 21.226], [3.893, 0.375, 19.234], [4.729, 1.318, 17.538], [8.985, 6.87, 17.475], [7.422, 4.801, 15.533], [8.919, 9.509, 17.48], [10.451, 3.868, 15.737]]}, "structure_after_r2SCAN": {"cell_angstrom": [10.5, 10.5, 30.0], "elements": "O Si O Si O O Si Si O Si O Si O O O O Si O O O O Si Si O O O Si O O O O O Si O O O O Si O O O O Si O O Si Si Si O O O Si O O Si O O O O O O Si Si O O O O O Si Si Si Si O O O O O Hf O Hf O Hf O O O O Hf O O O Hf O O O Hf Hf O O O O O Hf O O O Hf O O O O O Hf Hf Hf Hf Hf Hf O O Hf O O O O Hf Hf O Hf O O Hf O Hf O O O O Hf Hf Hf O O O O O W O O Nb O W Nb O W O O O O O O O O O O W O W O O O W O O O O", "tags": "1100011110000011101010000110011010101000100101000000110010011111111111001212111211112212122112111112212212221221121221222122121222221111221212111111111111111111111111111111111", "positions_angstrom": [[0.578, -0.313, 19.293], [6.899, 2.202, 10.923], [5.775, 4.204, 5.263], [0.482, 7.724, 5.907], [7.397, 4.171, 7.273], [2.866, 3.768, 9.694], [5.523, 10.331, 10.539], [4.34, 7.918, 11.492], [6.914, 3.482, 11.877], [7.151, 4.893, 5.826], [1.87, 5.605, 8.142], [2.647, 4.184, 8.152], [4.549, 8.046, 6.164], [10.038, 4.964, 7.138], [6.923, 2.59, 9.349], [7.078, 5.285, 10.092], [6.385, 6.597, 9.502], [0.224, 9.252, 5.362], [7.616, 7.653, 9.398], [6.677, 8.81, 7.277], [5.605, 1.291, 11.199], [1.114, 0.074, 5.815], [10.056, 5.0, 5.507], [2.691, 8.866, 8.068], [0.391, 0.531, 7.183], [1.209, 4.595, 11.586], [2.642, 3.82, 11.297], [0.072, 7.45, 7.482], [1.223, 1.496, 5.034], [10.28, 5.875, 9.69], [0.267, 1.468, 11.821], [8.544, 4.627, 5.002], [2.919, 9.477, 9.562], [0.797, 4.043, 5.026], [2.674, 2.269, 11.778], [3.434, 2.932, 5.318], [6.877, 10.093, 9.68], [5.918, 7.465, 6.796], [4.088, 4.281, 7.417], [10.306, 6.548, 5.024], [4.114, 7.045, 12.837], [8.363, 1.619, 7.368], [0.286, 5.98, 8.163], [9.716, 3.408, 10.352], [2.669, 10.062, 5.868], [7.41, 4.988, 11.655], [9.507, 0.617, 7.99], [7.537, 9.067, 8.623], [5.611, 6.534, 8.088], [2.092, 7.518, 5.855], [8.942, 9.605, 8.095], [4.738, 3.371, 6.22], [8.235, 1.391, 11.314], [9.987, 1.066, 9.422], [7.131, 2.637, 7.758], [1.788, 3.089, 7.28], [8.996, 5.289, 11.925], [5.706, 2.26, 6.991], [6.842, 6.506, 5.858], [6.388, 5.809, 12.61], [4.358, 10.206, 9.436], [9.658, 1.845, 10.755], [4.796, 5.562, 12.952], [5.209, 7.005, 10.504], [3.883, 4.57, 12.045], [2.983, 8.28, 10.679], [5.2, 9.276, 11.734], [1.963, 0.093, 10.28], [1.77, 0.92, 11.68], [10.222, 4.828, 10.931], [1.808, 2.898, 5.642], [3.081, 8.616, 6.502], [9.328, 2.446, 21.073], [2.283, 8.56, 24.907], [1.203, 0.79, 16.272], [5.784, 8.558, 24.903], [7.744, 4.977, 19.34], [0.517, 6.396, 20.819], [4.066, 7.793, 19.316], [4.034, 2.16, 24.469], [2.354, 2.259, 20.533], [4.096, 1.155, 20.781], [9.18, 1.415, 16.797], [4.021, 4.865, 19.357], [4.036, 3.63, 23.078], [7.536, 3.629, 23.087], [5.911, 3.86, 19.392], [2.292, 6.117, 24.851], [9.261, 7.519, 20.999], [0.533, 3.633, 23.09], [7.533, 2.156, 24.474], [1.346, 5.694, 16.797], [7.374, -0.194, 19.308], [9.283, 6.116, 24.858], [4.03, 6.368, 20.801], [0.513, 1.035, 20.717], [4.243, 6.753, 16.326], [7.797, 9.341, 14.941], [2.297, 5.021, 21.246], [2.287, 3.309, 24.899], [7.538, 0.904, 22.887], [5.802, 8.9, 19.632], [4.042, 6.158, 22.893], [0.526, 0.907, 22.892], [0.457, 4.765, 19.534], [5.786, 4.747, 23.375], [0.531, 8.878, 23.093], [7.536, 6.156, 22.896], [5.84, 5.023, 21.14], [4.032, 8.878, 23.086], [9.282, 3.307, 24.907], [8.884, 7.89, 15.843], [2.29, 3.876, 19.376], [4.035, 7.409, 24.48], [2.187, 8.868, 19.566], [0.533, 7.412, 24.486], [9.284, 4.748, 23.383], [2.331, -0.213, 21.201], [5.785, 0.864, 24.839], [7.534, 7.408, 24.483], [4.032, 0.903, 22.887], [5.725, -0.24, 21.244], [7.536, 8.876, 23.089], [5.785, 6.114, 24.852], [9.264, 8.931, 19.314], [0.532, 2.16, 24.477], [9.271, -0.16, 21.143], [5.785, 9.992, 23.37], [0.536, 6.159, 22.901], [9.282, 8.56, 24.911], [2.282, 9.996, 23.376], [5.781, 3.306, 24.9], [7.544, 6.456, 20.796], [1.9, 2.974, 17.679], [5.748, 2.326, 20.921], [9.252, 4.961, 21.218], [2.282, 0.868, 24.844], [9.282, 9.996, 23.377], [7.521, 1.134, 20.759], [2.287, 4.749, 23.377], [10.692, 8.591, 14.983], [9.28, 0.865, 24.85], [10.442, 2.189, 19.04], [7.425, 7.766, 19.229], [2.323, 8.664, 17.518], [10.237, 5.264, 16.383], [5.186, 9.362, 17.21], [5.845, 4.581, 17.435], [8.081, 0.656, 15.254], [6.524, 1.119, 16.703], [3.734, 8.404, 16.468], [0.994, -0.331, 14.651], [9.53, 3.869, 17.72], [0.294, 2.219, 16.995], [7.28, 1.573, 14.068], [6.979, 6.889, 15.878], [0.534, 7.701, 19.28], [4.676, 2.291, 18.642], [3.813, 1.114, 16.24], [3.096, 9.056, 14.975], [7.659, 2.595, 19.27], [9.766, 6.134, 14.895], [4.891, 5.001, 14.484], [1.933, -0.024, 12.993], [6.204, 5.282, 15.813], [2.276, 7.508, 21.08], [9.208, 3.725, 19.632], [9.93, 0.542, 14.358], [5.786, 7.543, 21.144], [4.136, -0.085, 19.159], [4.958, 0.856, 17.456], [9.276, 6.426, 17.376], [7.532, 4.319, 15.334], [9.154, 9.062, 17.38], [10.679, 3.405, 15.637]]}, "run_times": ["melt and quench of 2 cells with the learned potential PET-MAD, 64 runs (175 atoms): 2,221 to 6,387 s each on 4 vCPUs (AMD EPYC, Intel Xeon).", "r²SCAN relaxation, 128 runs (175 atoms): 112 to 1,471 s each on 16 vCPUs (AMD EPYC, Intel Xeon).", "HSE06 single point, 4 runs (175 atoms): 628 to 1,194 s each on 16 vCPUs (AMD EPYC, Intel Xeon)."]}